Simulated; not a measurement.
{"formula": "Hf2Mn3Ge", "space_group": "R-3m", "property": "relaxed structure and formation energy", "method": {"name": "r²SCAN", "program": "dft", "known_error": "On magnetic metals in our tests, it missed measured formation enthalpies by 0.08 eV per atom and volumes by 2% on average. Its competing phases and elements may have used any of our builds. Put on one zero, their energies agreed within 0.13 meV per atom in nine of ten, but about one magnetic run in fifty ended in another state."}, "notes": ["A learned potential took the relaxation's first steps, and DFT finished it. No distortion of lower symmetry was looked for, except any that an order of spins or orbitals brings, so the crystal may be unstable against one.", "The values with spin–orbit coupling rest on a further run, with no atom moved and the spins started along c. All the others leave it out.", "The hull is built from a list of measured and predicted phases of these elements, in the same method. Most of those were relaxed by a learned potential and then loosely by DFT, which in a few left the potential's cell as it was.", "In our tests the cohesive energies of 22 transition metals missed by 0.4 eV per atom on average, and a compound carries its elements' errors in proportion.", "The states at the Fermi level are averaged over about 0.1 eV.", "The formation energy is relative to hcp Hf, antiferromagnetic δ-Mn (lower in r²SCAN than its usual form) and diamond Ge.", "r²SCAN can give a metal moments that are too large, or that the real one lacks, and can choose the wrong order.", "r²SCAN's large moments on Mn made several metals' volumes over 5% too large in our tests."], "caution": "Some of these results are doubtful; see the notes after them.", "values": {"formation_energy_eV_per_atom": -0.321, "energy_above_hull_meV_per_atom": 91, "cohesive_energy_eV_per_atom": 4.7, "band_gap_eV": 0.0, "states_at_fermi_level_per_eV_per_atom": 0.72, "unenhanced_sommerfeld_coefficient_mJ_per_K2_per_mol_of_atoms": 1.69, "density_g_per_cm3": 10.45, "volume_Å3_per_atom": 15.75, "magnetic_order": "ferrimagnetic", "kind_of_order_is_decided_in_this_method": true, "net_moment_μB_per_formula_unit": 1.65, "formation_energy_with_spin_orbit_eV_per_atom": -0.324, "band_gap_with_spin_orbit_eV": 0.0, "states_at_fermi_level_with_spin_orbit_per_eV_per_atom": 0.7, "dimensions_of_bonding": 3, "is_polar": false, "nearest_neighbours_Å": {"Mn–Mn": 2.54, "Mn–Ge": 2.57, "Hf–Mn": 2.98}, "neighbours": {"Hf": "9 Mn (6 at 2.98 and 3 at 3.04 Å), 3 Ge at 2.98 Å and 4 Hf (1 at 3.12 and 3 at 3.13 Å)", "Mn": "4 Mn at 2.54 Å, 2 Ge at 2.57 Å and 6 Hf (4 at 2.98 and 2 at 3.04 Å) [icosahedron]", "Ge": "6 Mn at 2.57 Å and 6 Hf at 2.98 Å [icosahedron]"}, "lowest_mixture_of_other_formulas": [{"formula": "HfMn2", "space_group": "P6_3/mmc", "share_of_atoms": 0.5, "formation_energy_eV_per_atom": -0.192, "structure_is_from": "the Materials Project"}, {"formula": "HfMnGe", "space_group": "P-62m", "share_of_atoms": 0.5, "formation_energy_eV_per_atom": -0.632, "structure_is_from": "the Materials Project"}], "energy_above_that_mixture_meV_per_atom": 91}, "structure": {"cell": {"a": 5.079, "c": 12.687}, "sites": [["Hf", "6c", 0, 0, 0.377], ["Mn", "9d", 0.5, 0, 0.5], ["Ge", "3a", 0, 0, 0]], "relaxed_in": "r²SCAN", "before_relaxation": {"source": "a calculated one from the Alexandria database", "space_group": "R-3m", "cell": {"a": 4.957, "c": 12.349}, "sites": [["Hf", "6c", 0, 0, 0.3792], ["Mn", "9d", 0.5, 0, 0.5], ["Ge", "3a", 0, 0, 0]]}}, "notes_on_the_results": {"notes": ["Another structure of this formula, one from Alexandria in space group P6_3/mmc, lies 41 meV per atom below the crystal. That structure has a formation energy of −0.361 eV per atom and 16.1 Å³ per atom, and is listed with 12 atoms in its primitive cell. On its own mesh of k-points, that structure's gap is zero in r²SCAN.", "A non-collinear magnetic order, of which none was calculated, is likely to be lower.", "In its magnetic order, a distortion strains the crystal by up to 1.7% and shifts atoms by up to 0.02 Å, which is averaged out in the structure that is given."]}, "run_times": {"relaxation_and_ground_state": ["The learned potential PET-OMat, first guess at the structure, which DFT may not use (6 atoms): 9 s on 4 vCPUs (AMD EPYC).", "r²SCAN single point, 2 runs (6 atoms, spin-polarised): 17 s (5×5×5 k-mesh) and 19 s (8×8×8 k-mesh, light settings) on 4 vCPUs.", "r²SCAN relaxation, 3 runs (spin-polarised): from 12 s (6 atoms, 432 k-points, 6 steps) to 46 s (12 atoms, 196 k-points, 8 steps) on 16 vCPUs, summing to 80 s.", "r²SCAN single point, 5 runs (spin-polarised): from 9 s to 28 s (both of those: 6 atoms, 8×8×8 k-mesh, light settings) on 4 vCPUs, summing to 91 s.", "r²SCAN single point, 6 runs (spin-polarised): from 10 s to 17 s (both of those: 12 atoms, 256 k-points, light settings) on 16 vCPUs, summing to 76 s.", "r²SCAN single point with band energies (6 atoms, 945 k-points, bands at 629 k-points, spin-polarised): 2.0 min on 16 vCPUs (Intel Xeon).", "r²SCAN single point with density of states (6 atoms, 6×6×6 k-mesh, 12×12×12 k-mesh for the density of states, spin-polarised): 17 s on 16 vCPUs (AMD EPYC).", "r²SCAN+SOC single point with density of states (6 atoms, 6×6×6 k-mesh, 12×12×12 k-mesh for the density of states): 79 s on 16 vCPUs (Intel Xeon).", "Together these used 1.8 vCPU-hours."]}}